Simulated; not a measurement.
{"formula": "HfTi2Rh3", "space_group": "P4/mmm", "property": "plasma frequency and Fermi velocity", "method": {"name": "r²SCAN", "program": "The DFT code and BoltzTraP2 26.3.1", "known_error": "In our tests on 28 metals, its plasma frequencies missed the measured ones by 13% in the median and were mostly too high, most of all in the magnets Fe and FeSn, at 1.7 and 2.6 times the measured."}, "notes": ["BoltzTraP2 interpolated the bands from 510 irreducible k-points. The sums over the Fermi surface are at 300 K, without spin–orbit coupling. The plasma frequency is Drude's, unscreened. All electrons are taken to have one mean free path λ, which isn't calculated. Correlations that make electrons heavier are left out."], "structure": {"cell": {"a": 3.027, "c": 10.159}, "sites": [["Hf", "1a", 0, 0, 0], ["Ti", "2g", 0, 0, 0.3408], ["Rh", "1d", 0.5, 0.5, 0.5], ["Rh", "2h", 0.5, 0.5, 0.1936]], "relaxed_in": "r²SCAN", "starting_structure": "a calculated one from the Alexandria database"}, "values": {"plasma_frequency_eV": 3.63, "rms_fermi_velocity_1e5_m_per_s": 3.31, "resistivity_times_mean_free_path_1e-16_ohm_m2": 13.5, "lowest_plasma_frequency_eV": 2.44, "highest_plasma_frequency_eV": 4.1, "resistivity_times_mean_free_path_along_best_axis_1e-16_ohm_m2": 11.1, "resistivity_times_mean_free_path_along_worst_axis_1e-16_ohm_m2": 24.3}, "ground_state": {"method": "r²SCAN", "program": "dft", "energy_above_hull_meV_per_atom": 41, "magnetic_order": "none"}, "notes_on_the_results": {"notes": ["The plasma frequency is 4.10 eV in the ab plane and 2.44 along c, with a root mean square of 3.63. On their own k-mesh, these sums have 0.71 states per eV and atom at the Fermi level.", "The resistivity times λ is 11.1 × 10⁻¹⁶ Ω m² in the ab plane and 24.3 along c, with a harmonic mean of 13.5."]}, "run_times": {"this_property": ["r²SCAN single point with band energies, 4 runs (6 atoms, 486 k-points): from 13 s (bands at 84 k-points) to 27 s (bands at 320 k-points) on 4 vCPUs (AMD EPYC), summing to 86 s.", "r²SCAN single point with band energies (6 atoms, 486 k-points, bands at 510 k-points): 13 s on 16 vCPUs (AMD EPYC).", "BoltzTraP2, band interpolation and Boltzmann transport, 3 runs (6 atoms, 7 bands): from 3 s (84 irreducible k-points) to 4 s (510 irreducible k-points) on 4 vCPUs (AMD EPYC), summing to 11 s.", "Together these used 9.9 vCPU-minutes."]}}